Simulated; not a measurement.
{"formula": "LaTa3O9", "space_group": "C2/m", "property": "point defect", "of": {"defect": "La on Ta's site", "site": ["Ta", "4i", 0.2473, 0, 0.734]}, "method": {"name": "r²SCAN supercell at one k-point, searched from several starting structures in PBEsol, corrected for its size, and set against HSE06's band edges", "program": "VASP 6.6.1, with our DFT code for the band edges and the permittivity, and pydefect 0.10.1 for the correction"}, "notes": ["Where La has a partly filled d or f shell, its levels are less sure, since r²SCAN misplaces such a shell.", "Only the nearest neighbours are listed, so longer bonds may be left out. In such a compound of Ta, HSE06's gap may be too wide as well as too narrow, and the levels' depths err with it. The edges' error also passes into the formation energies of charged states, and of those with a shallow or localised carrier.", "The remaining notes are on the crystal's structure and ground state.", "The gap in r²SCAN is typically 20 to 30% too narrow, by our tests."], "caution": "Some of these results are doubtful; see the notes after them.", "values": {"host_band_gap_eV": 3.79, "stable_charges": null, "transition_levels": [{"charges": "+1/0", "above_valence_band_eV": null, "below_conduction_band_eV": null}, {"charges": "0/-2", "above_valence_band_eV": null, "below_conduction_band_eV": null}], "formation_energy_with_fermi_level_at_valence_band_top_eV": {"+1": 4.29, "0": null, "-2": 7.11}, "formation_energy_with_fermi_level_in_mid_gap_eV": 3.32, "growth_for_these_energies": {"favours_the_defect": "most", "chemical_potentials_from_elements_at_0_K_eV": {"La": -8.54, "Ta": -8.19}, "in_equilibrium_with": ["the phases into which the crystal would decompose, in its place", "O₂ gas at 1000 K and 1 bar", "solid LaTa₇O₁₉ from the Materials Project", "solid LaTaO₄ from the Materials Project"]}, "opposite_growth": {"chemical_potentials_from_elements_at_0_K_eV": {"La": -3.63, "Ta": 0.0}, "in_equilibrium_with": ["the phases into which the crystal would decompose, in its place", "elemental Ta", "solid LaTa₇O₁₉ from the Materials Project", "solid LaTaO₄ from the Materials Project"], "adds_to_formation_energy_eV": 3.27}, "unpaired_electrons": {"+1": 1, "0": 0, "-2": 0}}, "structure": {"cell": {"a": 16.651, "b": 5.541, "c": 9.689, "beta": 125.02}, "sites": [["La", "4i", 0.1681, 0, 0.0008], ["Ta", "4i", 0.0846, 0, 0.2518], ["Ta", "4i", 0.2473, 0, 0.734], ["Ta", "4i", 0.424, 0, 0.26], ["O", "2a", 0, 0, 0], ["O", "2d", 0, 0.5, 0.5], ["O", "4i", 0.1656, 0, 0.4963], ["O", "4i", 0.3248, 0, 0.0004], ["O", "8j", 0.0091, 0.2406, 0.7673], ["O", "8j", 0.165, 0.2412, 0.233], ["O", "8j", 0.1734, 0.2495, 0.7703]], "relaxed_in": "r²SCAN", "starting_structure": "a calculated one from the Materials Project"}, "ground_state": {"method": "r²SCAN", "program": "our DFT code", "energy_above_hull_meV_per_atom": 16, "magnetic_order": "none"}, "notes_on_the_results": {"notes": ["Charges from +2 to −2 were calculated, in a supercell of 78 atoms whose images lie 9.7 Å apart. There, at one mean-value k-point, away from Γ, VASP relaxed 18 defect structures with PBEsol, and then, with r²SCAN, the best at each charge that the defect held. A relaxation stops, often at its first step in the second functional, once it is predicted to gain under 4 meV more in the first or 8 meV in the second, and that gain is counted. One that runs out of steps may have up to 50 meV left. The size correction (after Kumagai and Oba) uses a static permittivity of 58 to 131 by axis. Of three sites it is on the one that is lowest at a charge of −2, by 0.14 and 0.20 eV in PBEsol. Its other charges were started only there, and on another site its levels may differ.", "Aligned by the mean electrostatic potential, HSE06's valence-band top lies 0.70 eV below r²SCAN's, and its conduction-band bottom 0.26 eV above r²SCAN's, whose gap is 2.83 eV with the supercell's settings. These values leave out spin–orbit coupling, which narrows the ground state's gap by 0.05 eV. Unless it is said below, a deep level stays put while those edges move, so its depth changes by that edge's shift.", "At a charge of −2, it has 6 O at 2.20 to 2.47 Å, where Ta had 6 O at 1.89 to 2.12 Å, and lies 0.3 Å off the site. At a charge of +1, with one unpaired electron and 88% of the atoms' spin on two O, it has 5 O at 2.20 to 2.51 Å, where Ta had 6 O at 1.89 to 2.12 Å (of which 1 O is now 3.15 Å away), and lies 1.0 Å off the site, and one O atom has moved 1.9 Å off its site, and two O have formed a bond of 1.36 Å.", "At a charge of 0 it or the atoms near it can rearrange, but the best such structure that was found misses being stable by 0.54 eV where it comes nearest: it has 5 O at 2.26 to 2.59 Å, where Ta had 6 O at 1.89 to 2.12 Å (of which 1 O is now 2.92 Å away), and lies 0.7 Å off the site, and one O atom has moved 2.0 Å off its site, and two O have formed a bond of 1.50 Å.", "These energies put the crystal 8 meV per atom above its competing phases of other formulas, which is within the functional's error, so it is taken as level with them, which narrows the chemical potentials' range or fixes them.", "The following capture's numbers are only for information, and aren't settled, since one of its two states is never stable. At a charge of −1 the defect can capture an electron from the conduction-band bottom, which frees 2.90 eV. The atoms then move, by 4.6 amu^½ Å in mass-weighted distance, and give 1.48 eV to phonons, so the emission peaks at 1.42 eV. Of that relaxation, 0.37 eV is the correction for the cell's size, mostly for the ions' polarisation beyond it. The motion and its forces are only those within the cell. By the forces that set off that motion, the phonons' mean energy is 55 meV, and so the Huang–Rhys factor is 27. That makes the band 0.67 eV wide at half its height in the cold, and 0.76 eV at 300 K. The two states' parabolas cross 0.34 eV up, which is the classical barrier to capture without light. Any error in HSE06's gap passes into these energies. This capture is at the level (−1/−2), 0.90 eV above the valence-band top and 2.90 eV below the conduction-band bottom. That isn't among the levels above, since the state at a charge of −1 misses being stable by 0.05 eV where it comes nearest. In that state the hole traps itself. 62% of its orbital is on one O, with 23% in all on two more O nearby. The first O's 2 bonds to Ta, of 1.95 to 2.07 Å, lengthen by between 0.05 and 0.19 Å, and its 2 bonds to La, of 2.53 to 3.11 Å, change by between −0.18 and +0.13 Å. Farther out, two O at 2.58 to 2.66 Å move most, by 0.25 to 0.30 Å.", "These further numbers aren't settled. A state at a charge of +2 isn't counted, since this method can't put a further, loosely held hole on the same footing as the trapped first one. If it is counted, then by r²SCAN's own states, at +2, +1, 0 and −2, without the trapped one, (+2/+1) lies 0.20 eV above the valence-band top.", "The closed shell at a charge of 0 came out unstable beside a stable open one, from whose structure it wasn't started. So a lower form or spin of it may have been missed, and its energy and levels aren't settled.", "These numbers aren't settled, and are only for information. The charges that came out stable are +1 and −2. With the Fermi level at the valence-band top, the formation energy came out at 5.77 eV at a charge of 0. Counted from the valence-band top, the runs put the level (+1/−2) at 0.94 eV.", "With the Fermi level at the valence-band top, the formation energy is 6.22 eV at a charge of −1. By these runs that charge is never stable.", "O₂ is taken as no richer than at 1000 K and 1 bar, and all else is at 0 K. With the Fermi level less than 0.23 eV below the conduction-band bottom its energy is below zero, so it would form until it had pushed the Fermi level back. The supercell's shape and volume were held, and the strain around this La reaches its images, so the formation energies may be too high or too low.", "The remaining notes are on the crystal's structure and ground state.", "The crystal lies 16 meV per atom above another structure of this formula, one built by analogy with a form of PrTa₃O₉, in space group P2_1/m.", "Another structure of this formula, a measured one (COD 1540895) in space group Pnma, lies 12 meV per atom below the crystal."], "on_the_method": {"known_error": "This sort of defect wasn't checked systematically, but donors' levels deeper than 0.1 eV were 0.4 eV from measured ones on average, and anion vacancies' 0.6 eV; formation energies were 0.5 eV off for Schottky and Frenkel pairs, nearly all in halides, and a like calculation of neutral oxygen vacancies was 0.8 eV off."}}, "run_times": {"this_property": ["Our DFT code, r²SCAN single point (26 atoms, 36 k-points): 16 s on 4 vCPUs (AMD EPYC).", "Our DFT code, HSE06 single point with band energies (26 atoms, 36 k-points, bands at 4 k-points): 4.8 min on 16 vCPUs (AMD EPYC).", "Our DFT code, r²SCAN single point with band energies (26 atoms, 72 k-points, bands at 4 k-points): 10 s on 16 vCPUs (AMD EPYC).", "Our DFT code, r²SCAN DFPT Γ-point phonons, permittivity and Born charges with their ground state (26 atoms, 36 k-points, further k-points of its own for the field's response): 1.9 min on 16 vCPUs (AMD EPYC).", "Our DFT code, r²SCAN DFPT Γ-point phonons with their ground state (26 atoms, 108 k-points): 2.4 min on 16 vCPUs (AMD EPYC).", "pydefect, finite-size charge corrections, 27 runs: 2 to 5 s each on 4 vCPUs, summing to 68 s.", "Its runs, timed or not, include those on the perfect crystal, and any on an element, but not those behind its hull of competing phases."]}}